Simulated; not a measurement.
{"formula": "Li2MoO3(TeO3)", "space_group": "P2_1/c", "property": "relaxed structure and ground state", "method": {"name": "r²SCAN", "program": "VASP 6.6.1", "in_general": "The crystal is relaxed with density functional theory in VASP, a plane-wave PAW code, using r²SCAN, a meta-GGA functional, with spin. DFT starts from a learned potential's guess (PET-MAD or PET-OMat) where that lies near the starting structure, and from the starting structure too where the guess goes far. A few collinear magnetic orders are tried wherever a moment survives, and the relaxation keeps the starting symmetry unless such an order lowers it. All this is at 0 K, for perfectly ordered crystals, without zero-point energy, spin–orbit coupling, a Hubbard U or long-range dispersion forces. VASP gives the energies, forces and stresses, and our own optimiser moves the atoms and the cell, with the stress corrected for the finite cutoff."}, "values": {"volume_Å3_per_atom": 12.22, "density_g_per_cm3": 4.53, "formation_energy_eV_per_atom": -1.948, "cohesive_energy_eV_per_atom": 4.73, "band_gap_eV": 3.34, "least_direct_gap_eV": 3.43, "magnetic_order": "none"}, "structure": {"cell": {"a": 5.382, "b": 13.055, "c": 8.442, "beta": 124.51}, "sites": [["Li", "4e", 0.0338, 0.0686, 0.234], ["Li", "4e", 0.2601, 0.1459, 0.0165], ["Mo", "4e", 0.473, 0.0896, 0.7544], ["Te", "4e", 0.1847, 0.7077, 0.9349], ["O", "4e", 0.1654, 0.0553, 0.7673], ["O", "4e", 0.1947, 0.6913, 0.7105], ["O", "4e", 0.2168, 0.2496, 0.6908], ["O", "4e", 0.303, 0.0208, 0.1623], ["O", "4e", 0.3105, 0.0911, 0.5078], ["O", "4e", 0.3324, 0.6556, 0.4654]], "relaxed_in": "r²SCAN", "starting_structure": "a measured one from the Crystallography Open Database", "before_relaxation": {"space_group": "P2_1/c", "cell": {"a": 5.383, "b": 13.003, "c": 8.454, "beta": 124.62}, "sites": [["Li", "4e", 0.0323, 0.07, 0.2329], ["Li", "4e", 0.2581, 0.1476, 0.0164], ["Mo", "4e", 0.4702, 0.0897, 0.7528], ["Te", "4e", 0.1861, 0.7078, 0.9346], ["O", "4e", 0.1642, 0.0534, 0.7641], ["O", "4e", 0.1935, 0.6919, 0.7115], ["O", "4e", 0.2164, 0.2489, 0.6916], ["O", "4e", 0.3038, 0.0197, 0.1633], ["O", "4e", 0.3102, 0.0909, 0.5079], ["O", "4e", 0.3346, 0.6559, 0.4671]]}}, "measured": ["Measured at 293 K: a = 5.383 Å, b = 13.003 Å, c = 8.454 Å and β = 124.62° (Nguyen and Halasyamani, Inorganic Chemistry, 2012; COD 4330275). The relaxed volume is 0.4% larger. In the measured cell, the relaxed fractional coordinates put every atom within 0.04 Å of its measured place."], "notes_on_the_results": {"notes": ["Relaxed Li₂MoO₃(TeO₃): space group P2_1/c, 40 atoms in the primitive cell, 12.22 Å³ per atom, 4.53 g/cm³", "Neighbours: Li1 has 5 O (4 at 1.94 to 2.06 and 1 at 2.67 Å) [1 more O at 2.99 Å]. Li2 has 5 O at 1.98 to 2.21 Å. Mo has 6 O (3 at 1.74 to 1.78 and 3 at 2.11 to 2.39 Å) [MoO₆ octahedron, uneven bonds, angles 75 to 105°]. Te has 3 O (1 at 1.87, 1 at 1.91 and 1 at 1.94 Å) [TeO₃ trigonal pyramid]. O1 has 1 Mo at 1.78 Å and 2 Li at 1.94 and 2.21 Å. O2 has 1 Te at 1.94 Å, 1 Mo at 2.11 Å and 1 Li at 2.17 Å. O3 has 1 Te at 1.87 Å, 2 Li at 2.11 and 2.67 Å and 1 Mo at 2.39 Å. O4 has 1 Mo at 1.75 Å and 2 Li at 1.96 and 1.98 Å. O5 has 1 Mo at 1.74 Å and 1 Li at 1.94 Å. O6 has 1 Te at 1.91 Å, 2 Li at 2.06 and 2.11 Å and 1 Mo at 2.15 Å. The shortest Li–Li distance is 2.90 Å and Li–Mo 3.10 Å.", "Formation energy: −1.948 eV per atom, from bcc Li (space group Im-3m), bcc Mo (space group Im-3m), trigonal Te (space group P3_121) and O₂ molecules.", "Magnetism: no moments survive from a start with parallel spins.", "Band gap (r²SCAN): 3.34 eV, indirect, from Γ to a point near k = (0.02, 0.06, 0.48). The least direct gap is 3.43 eV, at Γ. Here k is in the reciprocal axes of the conventional cell."]}, "run_times": {"this_calculation": ["The learned potential PET-MAD, first guess at the structure, which DFT may not use (40 atoms): 56 s on 4 vCPUs (AMD EPYC).", "VASP, r²SCAN single point, 2 runs (40 atoms): 5.5 min (12 k-points, spin-polarised, light settings) and 24 min (48 k-points) on 16 vCPUs (AMD EPYC).", "The learned potential PET-OMat, finite-difference Hessian to precondition DFT's relaxation (40 atoms): 15 s on 4 vCPUs (Intel Xeon).", "VASP, r²SCAN relaxation (40 atoms, 12 k-points, 5 steps): 15 min on 16 vCPUs (AMD EPYC).", "VASP, r²SCAN single point with band energies (40 atoms, 20 k-points, bands at 108 k-points): 37 min on 16 vCPUs (AMD EPYC).", "Together these used 22 vCPU-hours."]}}